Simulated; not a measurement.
{"step": "Mo(CO)2* → Mo(CO)* + CO*", "face": "Mo₃Si(110)", "about": "Part of a network of reactions for the thermal atomic layer deposition of Mo3Si on itself. The slab was cut from the crystal at rev-vdW-DF2's lattice (a = 4.891 Å), and is 6.7 Å thick, with its lowest 44% of atoms held and Si outermost. In rev-vdW-DF2 it had the lowest surface energy of 15 endings of 5 low-index faces that aren't polar, each in its smallest cell, at chemical potentials midway between those of the film's equilibria with its two neighbouring solids. In rev-vdW-DF2's tests of this slab with Cl, CO and an adatom, a finer k-mesh than the energies' moved an energy of adsorption by up to 0.008 eV (0.5%), a wider cell (where the site was the same) by 0.005 eV (0.3%), and more held layers by 0.05 eV (3.1%), where the percentages are of those energies' mean size.", "method": "Plane-wave PAW DFT in our DFT code. rev-vdW-DF2 made the structures and vibrations, from starts that learned potentials proposed, and r²SCAN+rVV10, optB88-vdW and RPBE are single points on those structures. optB88-vdW is close kin to rev-vdW-DF2, so their agreement shows little, and RPBE has no dispersion, so it binds large fragments too weakly. A star marks what is adsorbed. Each fragment is alone in its cell on a clean face, where a film that grows is crowded and rough. Energies are electronic, with no zero-point energy unless they say so. The slab is Mo48Si24, with its lowest 32 atoms held, in a cell of 1.35 nm² by 22.5 Å, with a dipole correction. Its k-mesh is 2×2 shifted for structures and 3×3 shifted for energies, which are extrapolated from a Gaussian smearing of 0.2 eV. Each energy had a search for lower electronic states. rev-vdW-DF2's also tested for a magnet, and the other methods have spin only where it found one. Wavenumbers are with the slab held still, so by the reduced mass the stretch of a bond to one of its atoms is too low, by up to about half where that atom is much the lighter. Reactants and products are each at their lowest found, and apart, from runs that aren't among those timed here. Atoms count as bonded within 1.22 times the sum of their covalent radii plus 0.1 Å, and hollows of different stacking aren't told apart.", "search": "The learned potential PET-MAD began 18 scans and 40 guesses with the bonds half made, and refined the lowest, which it also tried at 24 other places. Another learned potential climbed from 32 copies of the lowest tops. A second search began from a low pose of Mo(CO)2* that DFT had relaxed, and DFT also tried pulling that apart. DFT tried 5 of the lowest paths, and a lower one may exist. Moves between sites and conformers are taken to be faster than the step. One calculator jumped between all these structures, which is the likely cause of any warning on its trajectory's energy.", "known_errors": ["Against 15 barriers of small molecules on Ru, Rh, Ir and NiAl, derived from measurements (three are those of functionals that match molecular beams, one of them RPBE), the mean absolute error was 0.41 eV (46% of the mean size) in rev-vdW-DF2, 0.50 (55%) in r²SCAN+rVV10, 0.35 (39%) in optB88-vdW and 0.16 (18%) in RPBE. On average rev-vdW-DF2 put the 7 from the gas 0.56 eV (77%) too low, the 5 splittings on the surface 0.29 eV (31%) too low and the 3 recombinations 0.28 eV (22%) too high. In rev-vdW-DF2, 29 differences between them of over 0.2 eV (0.87 on average) were 58% off, and 86% had the right sign. So rev-vdW-DF2 missed our pass mark (0.2 eV and 25%, with differences under 50% off and 85% right in sign). RPBE met it. Trends between faces are barely tested. No measured case had a halogen, a precursor or a large ligand, or was on Mo or a silicide.", "In all 26 whole reactions that were checked against tabulated enthalpies (of metal halides, carbonyls and RuO₄), all four methods put the way from the gaseous precursor to the film too far uphill, by a mean 1.6 to 1.9 eV a molecule (47% to 57% of the mean size). Their spread doesn't show this error, and how it's shared among the steps is unknown.", "A random 162 steps were searched again on PET-MAD alone, about three times as hard and from another seed. In rev-vdW-DF2 its top was over 0.1 eV lower (about 14% of a typical barrier) in 24, and that much higher in 11. Only 10 of the lower ones were converged saddles that lead to the products, and those were at most 0.5 eV lower.", "As a test of the program alone, VASP made r²SCAN+rVV10 single points on the same structures for 1099 steps of smaller fragments without spin. Its barriers differed from our DFT code's by a mean 0.004 eV (0.6% of their mean size), and by at most 0.03."], "outcome": "On the lowest proposed path DFT found no saddle, and its start relaxed straight to the products. The top is no stationary point: DFT relaxed it with its reacting coordinates held where PET-MAD's path was highest, and with springs on any other bond within the adsorbate that was about to part.", "top_above_the_reactants_eV": {"r²SCAN+rVV10": 0.45, "optB88-vdW": 0.44, "RPBE": 0.58}, "reaction_energy_eV": {"rev-vdW-DF2": 0.11, "r²SCAN+rVV10": 0.18, "optB88-vdW": 0.11, "RPBE": 0.12, "range": "0.07 eV, 54% of their mean size (0.07 eV without RPBE)", "signs": "agree"}, "rates": {"about": "By transition-state theory, at kT/h over the highest in free energy of the top and the two sides, with no tunnelling, diffusion or count of equivalent paths. Where two fragments meet, a constant is per site, and is to be multiplied by both coverages. The adsorbate's atoms vibrate harmonically on a rigid slab, with imaginary modes and those under 50 cm⁻¹ raised to that, which understates the entropy of what is loosely bound.", "°C": [200, 300, 400], "forward": {"rev-vdW-DF2_zero_point_change_to_the_top_eV": -0.03, "rev-vdW-DF2_prefactor_over_the_top_at_300_°C_per_s": "1.6e+12", "log10_rate_constant_per_s": {"rev-vdW-DF2": [8.0, 8.8, 9.3], "r²SCAN+rVV10": [7.7, 8.5, 9.0], "optB88-vdW": [7.8, 8.6, 9.1], "RPBE": [6.2, 7.3, 8.0], "range": [1.8, 1.5, 1.3], "range_without_RPBE": [0.3, 0.3, 0.3]}}, "backward": {"rev-vdW-DF2_zero_point_change_to_the_top_eV": -0.02, "rev-vdW-DF2_prefactor_over_the_top_at_300_°C_per_s": "1.3e+12", "log10_rate_constant_per_s": {"rev-vdW-DF2": [9.0, 9.6, 9.9], "r²SCAN+rVV10": [9.4, 9.9, 10.2], "optB88-vdW": [8.7, 9.3, 9.8], "RPBE": [7.3, 8.2, 8.8], "range": [2.1, 1.7, 1.4], "range_without_RPBE": [0.7, 0.6, 0.4]}}}, "in_rev-vdW-DF2": {"apart": {"Mo(CO)2*": "Mo to 3 Mo and 3 Si", "Mo(CO)*": "Mo to 3 Mo and 3 Si", "CO*": "C to 1 Mo"}, "along_the_path": {"top": {"eV_against_the_top_on_the_structures_mesh": 0.0, "parting_Mo1–O3_Å": 2.84, "bonded": "Mo to 3 Mo and 3 Si; C to 1 Mo"}, "after": {"eV_against_the_top_on_the_structures_mesh": -0.29, "parting_Mo1–O3_Å": 4.54, "bonded": "Mo to 3 Mo and 3 Si; C to 1 Mo"}}, "at_the_top": {"bonds_to_the_slab_Å": {"Mo1–Mo(s)": [2.41, 2.87, 2.89], "Mo1–Si(s)": [2.65, 2.7, 2.75], "C2–Mo(s)": [2.02]}, "own_bonds_Å": {"C2–O3": 1.18, "Mo1–C4": 2.02, "C4–O5": 1.16}, "bader_charge_e": -0.27, "bader_charges_e": {"Mo1": 0.55, "C2": 0.67, "O3": -1.15, "C4": 0.76, "O5": -1.1}, "work_function_eV": {"clean": 4.7, "with_it": 5.0}, "d_band_centre_of_the_bonded_atoms_when_clean_eV": -0.34, "largest_move_of_a_slab_atom_Å": 0.17, "wavenumbers_cm-1": "65i 36 59 94 107 133 188 344 351 388 403 409 422 1779 1937", "structure_Å": "Mo1 0.00 0.00 0.93; C2 -3.07 -0.58 1.34; O3 -2.49 -0.16 2.28; C4 0.83 1.04 2.46; O5 1.31 1.66 3.30; Mo(s) 0.59 -1.29 -1.57; Mo(s) -1.43 0.16 -1.58; Mo(s) 1.06 1.52 -0.62; Si(s) -1.33 2.26 0.10; Si(s) 2.53 -0.51 0.13; Si(s) -1.41 -2.04 0.01; Mo(s) -3.80 -1.08 -0.47"}}, "run_times": ["a search for a fragment's poses with the learned potential PET-MAD (77 atoms): 959 s on 16 vCPUs (AMD EPYC).", "a search for a step's saddles with the learned potential PET-MAD, 2 runs (77 atoms): 1,339 to 2,066 s each on 16 vCPUs (AMD EPYC).", "rev-vdW-DF2 search for a saddle and its ends in our DFT code, with the learned potential PET-MAD choosing the steps, 4 runs (77 atoms): 713 to 2,096 s each on 16 vCPUs (AMD EPYC).", "rev-vdW-DF2 relaxation of a slab in our DFT code (72 atoms): 31 s on 16 vCPUs (AMD EPYC).", "rev-vdW-DF2 single point on a slab in our DFT code, with a search for lower electronic states, 3 runs (72 to 77 atoms): 19 to 449 s each on 16 vCPUs (AMD EPYC).", "r²SCAN+rVV10 single point on a slab in our DFT code, with a search for lower electronic states, 2 runs (72 to 77 atoms): 95 to 210 s each on 16 vCPUs (AMD EPYC).", "optB88-vdW single point on a slab in our DFT code, with a search for lower electronic states, 2 runs (72 to 77 atoms): 30 to 81 s each on 16 vCPUs (AMD EPYC).", "RPBE single point on a slab in our DFT code, with a search for lower electronic states, 2 runs (72 to 77 atoms): 39 to 62 s each on 16 vCPUs (AMD EPYC).", "searches for saddles and their ends with a learned potential, and not DFT (77 atoms): 52 s on one shared H100.", "rev-vdW-DF2 force constants of an adsorbate by finite differences in our DFT code (77 atoms): 710 s on 16 vCPUs (AMD EPYC)."]}